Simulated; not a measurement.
{"formula": "Nb2V2W3", "space_group": "C2/m", "property": "Bader charges", "method": {"name": "r²SCAN, with Bader's analysis of the density", "program": "our DFT code", "known_error": "In our tests on over 100 crystals, our DFT code's and VASP's mean charges of an element differed by 0.01 e in the median, and by about 0.3 e at most, in perchlorates, where our DFT code's match a calculation with all the electrons."}, "notes": ["Sites are numbered by element in the order of the structure's list, and are given only where an element's atoms differ by 0.05 e or more.", "A Bader charge is not an oxidation state: in a salt it's usually smaller, and in an alloy it also counts how the atoms share the space.", "Our own script averages the atoms' charges, and gives any maximum of the density on a bond between two like atoms of a non-metal or metalloid to those atoms.", "Electrons between the atoms, as in an electride, count as an atom's unless the density has a maximum there.", "The values leave out spin–orbit coupling."], "caution": "The crystal's structure or ground state is in some doubt; see the notes after the results.", "structure": {"cell": {"a": 18.168, "b": 4.433, "c": 2.75, "beta": 95.54}, "sites": [["Nb", "4i", 0.1399, 0, 0.4241], ["V", "4i", 0.4321, 0, 0.2855], ["W", "2a", 0, 0, 0], ["W", "4i", 0.2866, 0, 0.8606]], "relaxed_in": "r²SCAN", "starting_structure": "a calculated one from the Alexandria database"}, "values": {"mean_charges_e": {"Nb": 0.46, "V": 0.57, "W": -0.69}, "charges_of_unlike_sites_e": {"W1": -1.01, "W2": -0.52}, "mean_basin_volumes_Å3": {"Nb": 14.8, "V": 11.8, "W": 19.0}}, "ground_state": {"method": "r²SCAN", "program": "our DFT code", "energy_above_hull_meV_per_atom": 68, "magnetic_order": "ferromagnetic", "kind_of_order_is_decided_in_this_method": false}, "notes_on_the_results": {"notes": ["The remaining notes are on the crystal's structure and ground state.", "The magnetic order is undecided, since the lowest states are too close to rank with confidence. DFT often gives a metal weak moments that the real one lacks, so this one's may not be real."]}, "run_times": {"this_property": ["Our DFT code, r²SCAN single point with Bader charges (7 atoms, 864 k-points, spin-polarised): 46 s on 16 vCPUs (Intel Xeon)."]}}